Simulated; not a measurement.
{"formula": "Rb2CeNpN4", "space_group": "P2/m", "property": "orbital make-up of the electronic states", "method": {"name": "r²SCAN, with Löwdin's projections of the states", "program": "our DFT code", "known_error": "In our tests on 61 crystals, our DFT code and VASP agreed within 0.05 eV on a centre and 1 point on a share nine times in ten, but another choice of orbitals often changes a share by 10 to 60% of itself, and typically moves a centre by 0.1 eV, or by 0.3 for an early metal's d and 0.7 for a metal's p."}, "notes": ["Our DFT code projects the states on free atoms' orbitals, made orthogonal by Löwdin's method, and our own script averages over energy, so counts and shares are approximate.", "A shell's centre is the mean energy of the middle 80% of its filled states, over all its element's atoms, and its marks are the means around their 10% and 90% points. Its count includes its share of the bonds, so a formally empty shell has one too.", "What a shell has below the lowest energy that is counted, as in the 2s bands of N, O and F, is left out, so its count can be short.", "Energies are from the valence-band top, and states are counted down to −12 eV, or −17 for Rb 4p. A shell may have gaps between its marks, so its centre is a mean and needn't be a level. Weight in a distant band can pull a mark far out, and the centre too.", "In reality the 5f states of Np are much changed by spin–orbit coupling and by correlation, which are left out, so their figures are only a rough guide.", "The shares of the highest filled and the lowest empty state are means over any states that are degenerate with them. Those within 0.3 eV can differ, since a flatter band nearby can outweigh that state.", "The rest of the states lies in shells that aren't named, such as most elements' outer s, or in no orbital, as between the atoms. Most metals' empty p shells aren't projected on, so their neighbours' counts and shares take in part of that weight.", "The d shells of Ce and Np are wide enough to take in part of the neighbours' states, so their weight in the filled states can be too high.", "These states are calculated without spin–orbit coupling, which would split Ce 4f and Rb 4p.", "The remaining notes are on the crystal's structure and ground state.", "A partly filled 5f shell has several states in r²SCAN, and a calculation can end in one that is up to 0.1 eV per atom above the lowest, with another gap and another ranking of the magnetic orders.", "The ground state's moments on neptunium are the spins alone, without the orbital moments that spin–orbit coupling brings. The real moments on neptunium, and their order, may be quite different, or they may vanish.", "r²SCAN puts the filled 5f levels of neptunium too high and the empty ones too low, so the real gap may be much wider than r²SCAN's.", "With spin–orbit coupling a gap in r²SCAN is usually too narrow, so it needn't be nearer the real one than the gap without.", "r²SCAN can choose the wrong magnetic order, or give one to a crystal that really has none."], "structure": {"cell": {"a": 6.093, "b": 3.61, "c": 6.943, "beta": 106.47}, "sites": [["Rb", "1a", 0, 0, 0], ["Rb", "1e", 0.5, 0.5, 0], ["Ce", "1f", 0, 0.5, 0.5], ["Np", "1g", 0.5, 0, 0.5], ["N", "2m", 0.2538, 0, 0.6521], ["N", "2n", 0.2936, 0.5, 0.3446]], "relaxed_in": "r²SCAN", "starting_structure": "a calculated one from the Alexandria database"}, "values": {"filled_shells": {"Rb 4p": {"electrons_per_atom": 5.9, "centre_eV": -12.1, "lower_mark_eV": -13.0, "upper_mark_eV": -11.4}, "Ce 5d": {"electrons_per_atom": 1.7, "centre_eV": -2.49, "lower_mark_eV": -6.4, "upper_mark_eV": -1.2}, "Ce 4f": {"electrons_per_atom": 1.0, "centre_eV": -1.16, "lower_mark_eV": -2.5, "upper_mark_eV": -0.5}, "Np 6d": {"electrons_per_atom": 1.9, "centre_eV": -2.7, "lower_mark_eV": -5.1, "upper_mark_eV": -1.5}, "Np 5f": {"electrons_per_atom": 3.8, "centre_eV": -1.22, "lower_mark_eV": -2.4, "upper_mark_eV": -0.2}, "N 2p": {"electrons_per_atom": 3.9, "centre_eV": -1.97, "lower_mark_eV": -3.2, "upper_mark_eV": -0.8}}, "shares_within_0.3_eV_of_the_valence_band_top_percent": {"Np 5f": 79, "N 2p": 14, "Ce 4f": 4, "Ce 5d": 1, "the rest": 3}, "shares_within_0.3_eV_of_the_conduction_band_bottom_percent": {"Ce 4f": 70, "Np 5f": 23, "N 2p": 2, "Ce 5d": 1, "Np 6d": 1, "the rest": 2}, "shares_of_the_highest_filled_state_percent": {"N 2p": 41, "Np 5f": 41, "Ce 4f": 12, "the rest": 6}, "shares_of_the_lowest_empty_state_percent": {"Np 5f": 73, "Ce 4f": 12, "Ce 5d": 9, "N 2p": 4, "the rest": 3}}, "ground_state": {"method": "r²SCAN", "program": "our DFT code", "energy_above_hull_meV_per_atom": 0, "magnetic_order": "antiferromagnetic"}, "notes_on_the_results": {"notes": ["The highest energy at which Rb 4p holds most of the states is −11.33 eV, with no empty range between that and the next filled states."]}, "run_times": {"this_property": ["Our DFT code, r²SCAN single point with density of states (16 atoms, 80 k-points, 810-point k-mesh for the density of states, spin-polarised): 68 s on 16 vCPUs (Intel Xeon)."]}}